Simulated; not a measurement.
{"material": "amorphous Hf₉₁Zr₉ oxynitride with 46% N", "family": "amorphous high-κ oxides", "design": {"base": "Hf", "second": "Zr", "second_percent": 9, "third": null, "third_percent": 0, "fourth": null, "fourth_percent": 0, "nitrogen": 46}, "nominal_atomic_percent": {"Hf": 34.65, "N": 28.48, "O": 33.44, "Zr": 3.43}, "method": "One cell of this glass, which learned potentials quenched from the melt and DFT then relaxed. One cell's values scatter about the glass's. Springs kept the hot anions from pairing. So fast a quench leaves more disorder than a real glass has, and the composition may really crystallise or unmix. VASP then calculated the cells in r²SCAN+rVV10 at one k-point, without spin. A cell counts as relaxed if no force is over 0.15 eV/Å. A learned potential proposes how the ions follow a strain or a field, and directions in which it slides are pinned. That can leave one cell's modulus a fifth too high. The moduli are Voigt's averages, an upper bound. Neighbours are counted within 1.32 times the cation's usual distance to its three nearest anions, and their means are over the cations. The mean bond length averages each kind of bond's median. The formation energy is from the elements' crystals and molecules, whose runs had their own cutoff and k-meshes, with no correction. The electrons' responses are plain r²SCAN's. The spectrum is of independent electrons on a finer mesh, with the empty bands raised by HSE06's shift. Tauc's line is fitted where α is 30,000 to 200,000 per cm, and no gap is given where it ends well below the cells' lowest transitions. The index is at 633 nm, from ε∞ in a finite field, with that spectrum's dispersion.", "check_against_measurements": {"summary": "Against measurements on dense films and bulk glasses of oxides and oxynitrides, this method's mean error, and its root-mean-square error in a change, were: density 1% low and 5% (45 cases); Young's modulus 18% low and 21% (29 cases); index 1% high and 3% (34 cases); dielectric constant κ 3% low and 37% (76 cases); Tauc gap 13% low and 23% (31 cases, and 1 with no value). Over amorphous materials of all sorts, they were 1% high and 2% for 50 bond lengths, and 1% high and 13% for 53 coordination numbers. No formation energy or thermal conductivity was compared.", "properties": {"density": {"bar": "met", "least_change_taken_as_resolved": "12%"}, "Young's modulus": {"bar": "missed, with an error in a change of 21% (23% among films), against a bar of 11% and 64% for predicting no change", "least_change_taken_as_resolved": "26%"}, "refractive index": {"bar": "missed, with an error in a change of 4.1% among films, against a bar of 3.5% and 19% for predicting no change", "least_change_taken_as_resolved": "7%"}, "dielectric constant κ": {"bar": "missed, with an error in a change of 37% (45% among films), against a bar of 15% and 90% for predicting no change", "least_change_taken_as_resolved": "57%"}, "Tauc gap": {"bar": "missed, with an error in a change of 23%, against a bar of 9% and 39% for predicting no change", "least_change_taken_as_resolved": "26%"}, "mean bond length": {"bar": "missed, with an error in a change of 2.7% among films, against a bar of 2% and 22% for predicting no change", "least_change_taken_as_resolved": "4%"}, "mean coordination number": {"bar": "missed, with an error in a change of 13% (15% among films), against a bar of 10% and 69% for predicting no change", "least_change_taken_as_resolved": "17%"}}}, "atoms_in_the_cell": {"Hf": 35, "N": 28, "O": 34, "Zr": 3}, "density_g_per_cm3": 9.848, "youngs_modulus_gpa": 172.313, "mean_coordination": 5.921, "mean_bond_length_angstrom": 2.143, "formation_energy_ev_per_atom": -2.785, "static_dielectric_constant": 23.917, "refractive_index": 2.475, "tauc_gap_ev": 3.452, "bulk_modulus_gpa": 164.94, "shear_modulus_gpa": 64.98, "electronic_dielectric_constant": 5.759, "hse06_gap_between_levels_at_gamma_ev": 3.255, "failures": [], "structure_from_the_learned_potential": {"cubic_cell_side_angstrom": 10.796, "positions_angstrom": {"Hf": [[0.957, 5.136, 1.754], [5.351, 3.682, 5.754], [1.238, 7.595, 3.861], [0.682, 10.682, 4.835], [9.696, 0.937, 1.958], [8.408, 1.667, 4.651], [9.334, 0.291, 7.285], [7.506, 3.873, 2.397], [2.26, 4.195, 9.121], [4.044, 9.369, 4.781], [3.916, 7.975, 1.773], [8.38, 3.331, 7.727], [4.996, 5.185, 0.654], [9.827, 5.156, 4.354], [1.754, 7.363, 10.187], [2.043, 10.656, 1.717], [10.124, 3.7, 10.304], [6.823, 9.881, 2.105], [6.203, 0.408, 6.795], [10.391, 6.022, 7.489], [5.068, 1.731, 3.481], [1.302, 9.114, 7.596], [7.401, 0.989, 10.51], [3.603, 6.577, 6.783], [3.492, 5.272, 3.586], [0.527, 2.895, 6.662], [6.663, 8.324, 7.192], [9.118, 8.536, 5.132], [4.208, 10.007, 9.752], [6.296, 6.985, 4.134], [4.405, 1.982, 0.675], [9.586, 8.213, 1.941], [9.241, 8.941, 9.822], [1.092, 0.988, 9.512], [5.434, 3.716, 8.736]], "N": [[3.42, 1.268, 2.418], [4.979, 6.253, 2.519], [9.17, 4.96, 8.939], [7.983, 7.763, 8.643], [10.381, 6.804, 5.48], [2.491, 10.558, 8.497], [10.448, 9.564, 6.326], [2.661, 7.587, 8.258], [10.158, 2.179, 8.301], [3.864, 3.248, 4.405], [10.563, 9.136, 3.575], [7.697, 9.838, 6.269], [6.24, 1.03, 1.693], [10.174, 1.345, 5.607], [2.669, 9.16, 3.166], [1.136, 4.779, 7.458], [4.986, 7.87, 5.875], [2.361, 9.849, 5.909], [4.061, 3.649, 10.251], [2.221, 6.652, 2.351], [7.732, 1.732, 6.674], [8.503, 10.073, 0.869], [5.309, 9.829, 8.009], [9.046, 2.701, 3.043], [1.169, 5.408, 10.43], [0.743, 0.96, 2.995], [0.801, 4.266, 3.866], [4.918, 0.418, 5.144]], "O": [[5.357, 0.927, 9.986], [8.13, 10.661, 9.036], [3.727, 6.698, 0.095], [5.415, 8.768, 3.273], [7.607, 7.185, 5.706], [10.657, 10.232, 8.824], [5.359, 9.23, 0.66], [1.159, 2.872, 10.344], [7.067, 5.046, 0.803], [4.904, 2.184, 7.274], [7.15, 2.778, 9.368], [2.689, 4.026, 2.04], [10.427, 6.538, 2.774], [8.268, 0.101, 3.448], [3.99, 4.692, 7.535], [7.809, 5.375, 3.648], [0.385, 0.356, 0.526], [9.014, 2.092, 0.333], [5.105, 5.492, 5.045], [1.904, 1.718, 5.494], [8.505, 7.419, 0.409], [7.91, 8.196, 3.219], [2.729, 9.044, 0.319], [5.821, 5.576, 9.507], [2.603, 6.549, 5.048], [9.808, 4.531, 1.229], [2.913, 0.769, 10.751], [0.075, 7.63, 8.672], [6.699, 4.371, 7.175], [9.551, 4.171, 6.187], [2.104, 2.317, 8.009], [6.635, 2.914, 4.331], [0.11, 8.349, 0.379], [5.396, 3.452, 1.936]], "Zr": [[3.187, 0.846, 6.877], [7.759, 6.139, 9.874], [1.995, 2.587, 3.52]]}}, "structure_relaxed_by_dft": {"cubic_cell_side_angstrom": 10.793, "positions_angstrom": {"Hf": [[0.951, 5.131, 1.737], [5.379, 3.691, 5.739], [1.233, 7.592, 3.853], [0.676, 10.678, 4.831], [9.685, 0.944, 1.959], [8.416, 1.693, 4.663], [9.339, 0.252, 7.295], [7.485, 3.861, 2.38], [2.275, 4.204, 9.109], [4.048, 9.375, 4.785], [3.914, 7.992, 1.773], [8.377, 3.331, 7.715], [4.981, 5.194, 0.648], [9.801, 5.139, 4.334], [1.755, 7.366, 10.19], [2.034, 10.657, 1.71], [10.126, 3.686, 10.278], [6.823, 9.891, 2.126], [6.208, 0.385, 6.844], [10.361, 6.053, 7.506], [5.064, 1.709, 3.489], [1.349, 9.112, 7.587], [7.403, 0.986, 10.504], [3.624, 6.554, 6.751], [3.481, 5.263, 3.583], [0.523, 2.916, 6.658], [6.68, 8.286, 7.216], [9.106, 8.52, 5.136], [4.212, 10.008, 9.753], [6.286, 6.994, 4.13], [4.391, 1.983, 0.673], [9.566, 8.196, 1.942], [9.273, 8.928, 9.813], [1.103, 0.987, 9.516], [5.429, 3.688, 8.728]], "N": [[3.412, 1.251, 2.427], [4.962, 6.266, 2.534], [9.171, 4.953, 8.934], [8.079, 7.724, 8.61], [10.361, 6.793, 5.473], [2.517, 10.587, 8.469], [10.47, 9.539, 6.32], [2.673, 7.55, 8.236], [10.153, 2.182, 8.32], [3.871, 3.227, 4.414], [10.536, 9.135, 3.565], [7.708, 9.805, 6.311], [6.258, 1.06, 1.69], [10.175, 1.323, 5.63], [2.659, 9.158, 3.155], [1.103, 4.79, 7.469], [4.996, 7.878, 5.867], [2.375, 9.883, 5.895], [4.066, 3.656, 10.248], [2.215, 6.648, 2.341], [7.72, 1.718, 6.693], [8.511, 10.072, 0.896], [5.361, 9.766, 8.063], [9.063, 2.731, 3.064], [1.181, 5.407, 10.431], [0.733, 0.958, 2.985], [0.808, 4.271, 3.87], [4.94, 0.419, 5.164]], "O": [[5.351, 0.954, 9.961], [8.15, 10.632, 9.056], [3.745, 6.721, 0.09], [5.405, 8.78, 3.268], [7.593, 7.166, 5.707], [10.69, 10.225, 8.803], [5.343, 9.275, 0.672], [1.174, 2.887, 10.334], [7.048, 5.08, 0.821], [4.913, 2.173, 7.267], [7.162, 2.776, 9.372], [2.684, 4.019, 2.028], [10.424, 6.525, 2.769], [8.231, 0.127, 3.469], [3.978, 4.675, 7.535], [7.783, 5.367, 3.639], [0.371, 0.362, 0.519], [9.001, 2.096, 0.352], [5.062, 5.497, 5.063], [1.876, 1.73, 5.487], [8.469, 7.451, 0.392], [7.891, 8.192, 3.229], [2.725, 9.047, 0.307], [5.817, 5.571, 9.49], [2.58, 6.554, 5.045], [9.795, 4.517, 1.217], [2.905, 0.771, 10.746], [0.103, 7.649, 8.688], [6.696, 4.376, 7.178], [9.543, 4.152, 6.173], [2.095, 2.342, 7.994], [6.642, 2.921, 4.309], [0.114, 8.318, 0.397], [5.369, 3.463, 1.928]], "Zr": [[3.19, 0.901, 6.846], [7.753, 6.129, 9.875], [1.986, 2.587, 3.517]]}}, "run_times": ["melt and quench on the learned potential PET-MAD-S 1.6 (with VASP's single points, to correct its pressure), 6 runs (97 to 100 atoms): 7,684 to 10,758 s each on 4 vCPUs (AMD EPYC).", "r²SCAN+rVV10 relaxation in VASP, 6 runs (97 to 100 atoms): 355 to 1,325 s each on 16 vCPUs (Intel Xeon).", "r²SCAN response to a field in VASP, 4 runs (97 to 100 atoms): 1,121 to 2,655 s each on 16 vCPUs (AMD EPYC, Intel Xeon).", "r²SCAN+rVV10 force constants in VASP, 4 runs (97 to 100 atoms): 522 to 2,127 s each on 16 vCPUs (AMD EPYC, Intel Xeon).", "r²SCAN+rVV10 elastic constants in VASP, with no result, 2 runs: 998 to 1,283 s each on 16 vCPUs (AMD EPYC, Intel Xeon).", "HSE06 levels in VASP, 4 runs (97 to 100 atoms): 167 to 297 s each on 16 vCPUs (AMD EPYC, Intel Xeon).", "r²SCAN optical spectrum in VASP, 4 runs (97 to 100 atoms): 551 to 947 s each on 16 vCPUs (AMD EPYC, Intel Xeon).", "r²SCAN+rVV10 elastic constants in VASP, 4 runs (97 to 100 atoms): 826 to 1,862 s each on 16 vCPUs (AMD EPYC, Intel Xeon)."]}